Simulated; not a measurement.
{"formula": "Zr3Al", "space_group": "P6_3/mmc", "property": "orbital make-up of the electronic states", "method": {"name": "r²SCAN, with Löwdin's projections of the states", "program": "our DFT code", "known_error": "In our tests on 61 crystals, our DFT code and VASP agreed within 0.05 eV on a centre and 1 point on a share nine times in ten, but another choice of orbitals often changes a share by 10 to 60% of itself, and typically moves a centre by 0.1 eV, or by 0.3 for an early metal's d and 0.7 for a metal's p."}, "notes": ["Our DFT code projects the states on free atoms' orbitals, made orthogonal by Löwdin's method, and our own script averages over energy, so counts and shares are approximate.", "A shell's centre is the mean energy of the middle 80% of its filled states, over all its element's atoms, and its marks are the means around their 10% and 90% points. Its count includes its share of the bonds, so a formally empty shell has one too.", "Energies are from the Fermi level, and states are counted down to −17 eV. A shell may have gaps between its marks, so its centre is a mean and needn't be a level. Weight in a distant band can pull a mark far out, and the centre too.", "Densities of states are of both spins, and are converged to about 5%, except beside narrow peaks and in dips. Those at the Fermi level are averaged over about 0.1 eV, so beside a steep edge they take in its tail.", "The rest of the states lies in shells that aren't named, such as most elements' outer s, or in no orbital, as between the atoms. Most metals' empty p shells aren't projected on, so their neighbours' counts and shares take in part of that weight."], "structure": {"cell": {"a": 6.204, "c": 5.061}, "sites": [["Zr", "6h", 0.8279, 0.6558, 0.25], ["Al", "2c", "1/3", "2/3", 0.25]], "relaxed_in": "r²SCAN", "starting_structure": "a calculated one from the Open Quantum Materials Database"}, "values": {"filled_shells": {"Zr 4d": {"electrons_per_atom": 3.1, "centre_eV": -1.36, "lower_mark_eV": -3.4, "upper_mark_eV": -0.2}, "Al 3p": {"electrons_per_atom": 2.3, "centre_eV": -2.16, "lower_mark_eV": -3.6, "upper_mark_eV": -0.7}}, "states_at_the_fermi_level_per_eV_per_atom": 0.6, "mean_states_per_eV_per_atom_in_ranges_from_the_fermi_level": {"−1.5 to 0 eV": 1.04, "−0.3 to 0 eV": 1.25, "0 to 0.3 eV": 0.29, "0 to 1.5 eV": 0.86}, "shares_at_the_fermi_level_percent": {"Zr 4d": 84, "Al 3p": 7, "the rest": 8}, "states_at_the_fermi_level_per_eV_per_atom_of_its_element": {"Zr 4d": 0.68, "Al 3p": 0.18}}, "ground_state": {"method": "r²SCAN", "program": "our DFT code", "energy_above_hull_meV_per_atom": 9, "magnetic_order": "none"}, "notes_on_the_results": {"notes": ["Within 1.5 eV of the Fermi level the density of states, per eV and atom and averaged over about 0.1 eV, is highest (1.44) at +1.15 eV. It stays above half of that from +0.38 to +1.33 eV. Within 1.5 eV of the Fermi level it is lowest (0.26) at +0.15 eV.", "The remaining notes are on the crystal's structure and ground state.", "The crystal lies 9 meV per atom above another structure of this formula, one from the Materials Project in space group Pm-3m."]}, "run_times": {"this_property": ["Our DFT code, r²SCAN single point with density of states (8 atoms, 7×7×7 k-mesh, 1,872-point k-mesh for the density of states): 22 s on 4 vCPUs (AMD EPYC)."]}}